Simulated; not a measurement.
{"formula": "RbBrCl6", "space_group": "C2/m", "property": "orbital make-up of the electronic states", "method": {"name": "r²SCAN+rVV10, with Löwdin's projections of the states", "program": "our DFT code", "known_error": "In our tests on 61 crystals, our DFT code and VASP agreed within 0.05 eV on a centre and 1 point on a share nine times in ten, but another choice of orbitals often changes a share by 10 to 60% of itself, and typically moves a centre by 0.1 eV, or by 0.3 for an early metal's d and 0.7 for a metal's p."}, "notes": ["Our DFT code projects the states on free atoms' orbitals, made orthogonal by Löwdin's method, and our own script averages over energy, so counts and shares are approximate.", "A shell's centre is the mean energy of the middle 80% of its filled states, over all its element's atoms, and its marks are the means around their 10% and 90% points. Its count includes its share of the bonds, so a formally empty shell has one too.", "Energies are from the valence-band top, and states are counted down to −17 eV. A shell may have gaps between its marks, so its centre is a mean and needn't be a level. Weight in a distant band can pull a mark far out, and the centre too.", "The shares of the highest filled and the lowest empty state are means over any states that are degenerate with them. Those within 0.3 eV can differ, since a flatter band nearby can outweigh that state.", "The rest of the states lies in shells that aren't named, such as most elements' outer s, or in no orbital, as between the atoms. Most metals' empty p shells aren't projected on, so their neighbours' counts and shares take in part of that weight.", "These states are calculated without spin–orbit coupling, which would split Br 4p and Rb 4p.", "The remaining notes are on the crystal's structure and ground state.", "The gap of a halide in r²SCAN+rVV10 is typically 25 to 35% too narrow, by our tests."], "structure": {"cell": {"a": 7.978, "b": 11.219, "c": 5.718, "beta": 105.96}, "sites": [["Rb", "2a", 0, 0, 0], ["Br", "2d", 0, 0.5, 0.5], ["Cl", "4i", 0.2189, 0, 0.5764], ["Cl", "8j", 0.1767, 0.3019, 0.8638]], "relaxed_in": "r²SCAN+rVV10", "starting_structure": "a calculated one from the Alexandria database"}, "values": {"filled_shells": {"Rb 4p": {"electrons_per_atom": 6.0, "centre_eV": -9.02, "lower_mark_eV": -9.1, "upper_mark_eV": -8.9}, "Br 4p": {"electrons_per_atom": 4.8, "centre_eV": -2.49, "lower_mark_eV": -5.6, "upper_mark_eV": -0.2}, "Cl 3p": {"electrons_per_atom": 5.1, "centre_eV": -2.23, "lower_mark_eV": -5.2, "upper_mark_eV": -0.5}}, "shares_within_0.3_eV_of_the_valence_band_top_percent": {"Cl 3p": 72, "Br 4p": 27, "the rest": 1}, "shares_within_0.3_eV_of_the_conduction_band_bottom_percent": {"Cl 3p": 89, "Br 4p": 2, "the rest": 10}, "shares_of_the_highest_filled_state_percent": {"Cl 3p": 66, "Br 4p": 33, "the rest": 1}, "shares_of_the_lowest_empty_state_percent": {"Cl 3p": 89, "the rest": 11}}, "ground_state": {"method": "r²SCAN+rVV10", "program": "our DFT code", "energy_above_hull_meV_per_atom": 40, "magnetic_order": "none"}, "notes_on_the_results": {"notes": ["The highest energy at which Rb 4p holds most of the states is −8.86 eV, and the next band begins 3.00 eV above that."]}, "run_times": {"this_property": ["Our DFT code, r²SCAN+rVV10 single point with density of states (8 atoms, 80 k-points, 810-point k-mesh for the density of states): 31 s on 16 vCPUs (Intel Xeon)."]}}